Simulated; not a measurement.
{"formula": "Mg2SnO4", "space_group": "Imma", "property": "point defect", "of": {"defect": "interstitial H"}, "method": {"name": "DD-RSH-CAM supercell at one k-point, with the atoms held where r²SCAN left them after a search in PBEsol, and corrected for its size", "program": "VASP 6.6.1, with our DFT code for the band gap and the permittivities, and pydefect 0.10.1 for the correction"}, "notes": ["Charges from +1 to −1 were calculated, in a supercell of 84 atoms whose images lie 10.5 Å apart. There, at one mean-value k-point, away from Γ, VASP relaxed twelve defect structures with PBEsol, and then, with r²SCAN, the best at each charge that the defect held. A relaxation stops, often at its first step in the second functional, once it is predicted to gain under 4 meV more in the first or 8 meV in the second, and that gain is counted. One that runs out of steps may have up to 50 meV left. The size correction (after Kumagai and Oba) uses a static permittivity of 7.5 to 8.8 by axis.", "VASP then ran DD-RSH-CAM on four of the defect's structures and on the perfect cell, with the atoms held. Those are the states that were stable in r²SCAN or might become so, and the hybrid hasn't tested any other charge. The valence-band top is the perfect cell's highest level, moved by r²SCAN's step from its k-point to the true top, and the gap of 6.2 eV is DD-RSH-CAM's by our DFT code. These values leave out spin–orbit coupling, which hardly changes the ground state's gap. DD-RSH-CAM's share of exact exchange falls from 100% at short range to 31% at long range, which is the inverse of the crystal's electronic permittivity, and is half way between at 0.3 Å.", "Only its likeliest places were calculated, so a lower one may have been missed. Only the nearest neighbours are listed, so longer bonds may be left out.", "In our tests on nine oxides of Zn, Cd or main-group metals, DD-RSH-CAM's gap was always wider than the measured one, by 0.7 eV on average. So this gap may be too wide, and levels may lie nearer one edge or both than is given.", "The remaining notes are on the crystal's structure and ground state.", "The gap in r²SCAN is typically 20 to 30% too narrow, by our tests."], "caution": "Some of these results are doubtful; see the notes after them.", "structure": {"cell": {"a": 6.046, "b": 6.216, "c": 8.596}, "sites": [["Mg", "4c", 0.25, 0.25, 0.25], ["Mg", "4e", 0, 0.25, 0.6371], ["Sn", "4a", 0, 0, 0], ["O", "8h", 0, 0.0181, 0.2357], ["O", "8i", 0.2334, 0.25, 0.0037]], "relaxed_in": "r²SCAN", "starting_structure": "a calculated one from the Materials Project"}, "values": {"host_band_gap_eV": 6.22, "stable_charges": [1, -1], "further_charges_may_be_stable": true, "transition_levels": [{"charges": "+1/-1", "above_valence_band_eV": 5.87, "below_conduction_band_eV": 0.34}]}, "ground_state": {"method": "r²SCAN", "program": "our DFT code", "energy_above_hull_meV_per_atom": 10, "magnetic_order": "none"}, "notes_on_the_results": {"notes": ["As the Fermi level rises through the gap, the defect's charge goes from +1 to −1. (+1/−1) lies 5.87 eV above the valence-band top and 0.34 eV below the conduction-band bottom. It takes more than one electron at once (negative U), and there the charge 0 lies 0.28 eV higher by a hydrogen-like estimate.", "Counting from the valence-band top, the study from r²SCAN's energies, in HSE06's gap of 4.5 eV, has (+1/0) at 4.24 eV. That puts (+1/0) 0.24 eV below HSE06's conduction-band bottom. That study's energy at a charge of 0 isn't plain r²SCAN's, whose self-interaction tends to spread a carrier. The trapped electron's energy is taken from its orbital, as calculated in the same structure without that carrier. Not all of that study's levels are settled.", "At a charge of +1, it has 1 O at 1.03 Å. At a charge of −1, it has 2 Mg at 1.78 Å.", "No starting structure put a second electron into the first one's distortion, so a state with two may lie lower than any here, which would deepen its level or add one.", "A charge of 0 came out stable in r²SCAN, and here its energy is only an estimate, so the level that skips it may be false.", "The remaining notes are on the crystal's structure and ground state.", "The crystal lies 10 meV per atom above another structure of this formula, one from Alexandria in space group P4_122."], "on_the_method": {"known_error": "This sort of defect wasn't checked systematically, but donors' levels deeper than 0.1 eV were 0.4 eV from measured ones on average, and anion vacancies' 0.2 eV."}}, "run_times": {"this_property": ["Our DFT code, r²SCAN DFPT permittivity and Born charges with their ground state (14 atoms, 4×4×4 k-mesh, further k-points of its own for the field's response): 10 s on 16 vCPUs (AMD EPYC).", "Our DFT code, RPA@r²SCAN dielectric matrix at one q-point with its ground state (14 atoms, 4 k-points, 674 empty bands, 150 eV screening cutoff): 13 s on 16 vCPUs (Intel Xeon).", "Our DFT code, DD-RSH-CAM single point (14 atoms, 3×3×3 k-mesh): 22 s on 16 vCPUs (AMD EPYC).", "Our DFT code, DD-RSH-CAM's screened stand-in single point with band energies (14 atoms, 3×3×3 k-mesh, bands at 1 k-point): 21 s on 16 vCPUs (Intel Xeon).", "Our DFT code, r²SCAN single point (14 atoms, 4×4×4 k-mesh): 9 s on 4 vCPUs (AMD EPYC).", "Our DFT code, HSE06 single point with band energies (14 atoms, 3×3×3 k-mesh, bands at 1 k-point): 14 s on 16 vCPUs (AMD EPYC).", "Our DFT code, r²SCAN single point with band energies (14 atoms, 5×5×5 k-mesh, bands at 4 k-points): 11 s on 4 vCPUs (AMD EPYC).", "Our DFT code, r²SCAN DFPT Γ-point phonons, permittivity and Born charges with their ground state (14 atoms, 4×4×4 k-mesh, further k-points of its own for the field's response): 23 s on 16 vCPUs (AMD EPYC).", "pydefect, finite-size charge corrections, 20 runs: 1 to 4 s each on 4 vCPUs (AMD EPYC), summing to 62 s.", "Its runs, timed or not, include those on the perfect crystal, and the semilocal search for the defect's structures."]}}